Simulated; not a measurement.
{"formula": "Cd3BeTe4", "space_group": "P-43m", "property": "point defect", "of": {"defect": "Te on Cd's site"}, "method": {"name": "HSE06 supercell at one k-point, with the atoms held where r²SCAN+rVV10 left them after a search in PBEsol, and corrected for its size", "program": "VASP 6.6.1, with our DFT code for the band gap and the permittivities, and pydefect 0.10.1 for the correction"}, "notes": ["Charges from +4 to −2 were calculated, in a supercell of 48 atoms whose images lie 10.9 Å apart. There, at one mean-value k-point, away from Γ, VASP relaxed 26 defect structures with PBEsol, and then, with r²SCAN+rVV10, the best at each charge that the defect held. A relaxation stops, often at its first step in the second functional, once it is predicted to gain under 4 meV more in the first or 8 meV in the second, and that gain is counted. One that runs out of steps may have up to 50 meV left. The size correction (after Kumagai and Oba) uses a static permittivity of 10.2.", "Only the nearest neighbours are listed, so longer bonds may be left out.", "The remaining notes are on the crystal's structure and ground state.", "The gap in r²SCAN+rVV10 is typically 20 to 30% too narrow, by our tests.", "With spin–orbit coupling a gap in r²SCAN+rVV10 is usually too narrow, so it needn't be nearer the real one than the gap without."], "caution": "Some of these results are doubtful; see the notes after them.", "structure": {"cell": {"a": 6.294}, "sites": [["Cd", "3c", 0, 0.5, 0.5], ["Be", "1a", 0, 0, 0], ["Te", "4e", 0.2278, 0.2278, 0.2278]], "relaxed_in": "r²SCAN+rVV10", "starting_structure": "a calculated one, made by putting other elements into a structure from the Materials Project or the Crystallography Open Database and relaxing it with the learned potential PET-OMat"}, "values": {"host_band_gap_eV": 2.1, "stable_charges": [2, 1, 0, -2], "transition_levels": [{"charges": "+2/+1", "above_valence_band_eV": 0.24, "below_conduction_band_eV": 1.86}, {"charges": "+1/0", "above_valence_band_eV": 0.47, "below_conduction_band_eV": 1.63}, {"charges": "0/-2", "above_valence_band_eV": 1.46, "below_conduction_band_eV": 0.64}]}, "ground_state": {"method": "r²SCAN+rVV10", "program": "our DFT code", "energy_above_hull_meV_per_atom": 30, "magnetic_order": "none"}, "notes_on_the_results": {"notes": ["VASP then ran HSE06 on five of the defect's structures and on the perfect cell, with the atoms held. Those are the states that were stable in r²SCAN or might become so, and the hybrid hasn't tested any other charge. The valence-band top is the perfect cell's highest level, moved by r²SCAN's step from its k-point to the true top, and the gap of 2.1 eV is HSE06's by our DFT code. These values leave out spin–orbit coupling, which narrows the ground state's gap by 0.26 eV.", "As the Fermi level rises through the gap, the defect's charge goes from +2 to +1, then 0, then −2. (+2/+1) lies 0.24 eV above the valence-band top and 1.86 eV below the conduction-band bottom. (+1/0) lies 0.47 eV above the valence-band top and 1.63 eV below the conduction-band bottom. (0/−2) lies 1.46 eV above the valence-band top and 0.64 eV below the conduction-band bottom. It takes more than one electron at once (negative U), and there the charge −1 lies 0.12 eV higher.", "Counting from the valence-band top, the study from r²SCAN+rVV10's energies, in the same gap, has (+2/+1) at 0.23 eV; (+1/0) at 0.49 eV; (0/−2) at 1.34 eV.", "At a charge of +2, it has 4 Te at 2.95 to 3.00 Å, where Cd had 4 Te at 2.82 Å. At a charge of +1, with one unpaired electron and 75% of the atoms' spin on two Te, it has 4 Te at 2.86 to 3.31 Å, where Cd had 4 Te at 2.82 Å, and lies 0.5 Å off the site. At a charge of 0, it has 3 Te at 2.81 to 3.00 Å, where Cd had 4 Te at 2.82 Å (of which 1 Te is now 3.65 Å away), and lies 0.9 Å off the site. At a charge of −2, it has 2 Te at 2.82 to 3.33 Å and 2 Cd at 2.88 Å, where Cd had 4 Te at 2.82 Å (of which 2 Te are now 3.76 Å away), and lies 1.8 Å off the site, and one Te atom has moved 1.3 Å away from the defect's site, and two Te have formed a bond of 3.21 Å.", "That near the valence-band top, and at so high a charge, (+2/+1) may not lie in the gap at all, given the error of the correction for the cell's size.", "The charge +1 is stable by only 0.11 eV, which is within this method's error, so it may not be stable at all."], "on_the_method": {"known_error": "This sort of defect wasn't checked systematically, but donors' levels deeper than 0.1 eV were 0.3 eV from measured ones on average, and anion vacancies' 0.5 eV."}}, "run_times": {"this_property": ["Our DFT code, r²SCAN single point, 2 runs (8 atoms): 6 s (54 k-points) and 12 s (256 k-points) on 4 vCPUs (AMD EPYC).", "Our DFT code, r²SCAN single point with band energies, 2 runs (8 atoms, 54 k-points): 6 s (bands at 8 k-points) and 7 s (bands at 19 k-points) on 4 vCPUs (AMD EPYC).", "Our DFT code, HSE06 single point with band energies (8 atoms, 54 k-points, bands at 2 k-points): 37 s on 16 vCPUs (AMD EPYC).", "Our DFT code, r²SCAN single point with band energies (8 atoms, 5×5×5 k-mesh, bands at 4 k-points): 9 s on 4 vCPUs (AMD EPYC).", "Our DFT code, r²SCAN DFPT Γ-point phonons, permittivity and Born charges with their ground state (8 atoms, 54 k-points, 6×6×6 k-mesh for the density and further k-points of its own for the field's response): 1.8 min on 4 vCPUs (AMD EPYC).", "pydefect, finite-size charge corrections, 29 runs: 2 to 4 s each on 4 vCPUs (AMD EPYC), summing to 74 s.", "Its runs, timed or not, include those on the perfect crystal, and the semilocal search for the defect's structures."]}}